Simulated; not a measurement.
{"formula": "Sc3PdAl3Sn2", "space_group": "P-62m", "property": "Bader charges", "method": {"name": "r²SCAN, with Bader's analysis of the density", "program": "our DFT code", "known_error": "In our tests on over 100 crystals, our DFT code's and VASP's mean charges of an element differed by 0.01 e in the median, and by about 0.3 e at most, in perchlorates, where our DFT code's match a calculation with all the electrons."}, "notes": ["A Bader charge is not an oxidation state: in a salt it's usually smaller, and in an alloy it also counts how the atoms share the space.", "Our own script averages the atoms' charges, and gives any maximum of the density on a bond between two like atoms of a non-metal or metalloid to those atoms.", "Electrons between the atoms, as in an electride, count as an atom's unless the density has a maximum there.", "The values leave out spin–orbit coupling."], "values": {"mean_charges_e": {"Sc": 1.48, "Pd": -3.21, "Al": 1.07, "Sn": -2.22}, "mean_basin_volumes_Å3": {"Sc": 12.3, "Pd": 31.9, "Al": 12.3, "Sn": 35.1}}, "structure": {"cell": {"a": 6.99, "c": 4.164}, "sites": [["Sc", "3f", 0.4012, 0, 0], ["Pd", "1a", 0, 0, 0], ["Al", "3g", 0.7725, 0, 0.5], ["Sn", "2d", "1/3", "2/3", 0.5]], "relaxed_in": "r²SCAN", "starting_structure": "a calculated one from the Alexandria database"}, "ground_state": {"method": "r²SCAN", "program": "our DFT code", "energy_above_hull_meV_per_atom": 24, "magnetic_order": "none"}, "run_times": {"this_property": ["Our DFT code, r²SCAN single point with Bader charges (9 atoms, 588 k-points): 24 s on 4 vCPUs (AMD EPYC)."]}}